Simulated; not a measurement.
{"formula": "TaMoO4", "space_group": "Cmmm", "property": "altermagnetism and spin splitting", "method": {"name": "r²SCAN+U (U = 2.7 eV on Mo)", "program": "dft", "known_error": "Its classing of a given order agreed with a second analysis for all 137 antiferromagnets in our tests, so it is as sure as the calculated order and structure."}, "notes": ["The values leave out spin–orbit coupling.", "The remaining notes are on the crystal's structure and ground state.", "The gap in r²SCAN+U may be too narrow, but a U on Mo or W can also open a gap in a crystal that is really a metal.", "r²SCAN+U can choose the wrong magnetic order, or give one to a crystal that really has none."], "caution": "The crystal's structure or ground state is in some doubt; see the notes after the results.", "structure": {"cell": {"a": 6.749, "b": 6.831, "c": 3.122}, "sites": [["Ta", "2a", 0, 0, 0], ["Mo", "2c", 0.5, 0, 0.5], ["O", "4g", 0.2895, 0, 0], ["O", "4j", 0, 0.1863, 0.5]], "relaxed_in": "r²SCAN+U (U = 2.7 eV on Mo)", "starting_structure": "a calculated one from the Alexandria database"}, "values": {"is_altermagnet": false, "largest_spin_moment_within_a_sphere_μB": 1.72}, "ground_state": {"method": "r²SCAN+U", "program": "dft", "energy_above_hull_meV_per_atom": 30, "magnetic_order": "antiferromagnetic"}, "notes_on_the_results": {"notes": ["In the calculated order, spins are opposed in all of the Mo–Mo pairs at 3.12 Å. The real crystal's pattern can be another.", "It isn't an altermagnet, since a translation takes one spin's atoms to the other's, which makes the two spins' bands the same at every k-point. None of the orders that were searched is one.", "The remaining notes are on the crystal's structure and ground state.", "The crystal lies 30 meV per atom above another structure of this formula, one from our own calculations in space group P-42_1m.", "A U works against bonds between atoms of Mo or W, and favours moments in their place: in our tests with r²SCAN, it removed the pairs of MoO₂'s measured structure, and took the real La₂Mo₂O₇ from 9 to 67 meV per atom above the hull. Here such atoms have moments and lie near enough to bond, so those moments, the structure and any gap may be false, and the crystal may seem more stable than it is."]}}